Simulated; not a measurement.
{"step": "MoO(OH)Br2* → MoOBr2* + OH*", "face": "hexagonal MoSi₂(10-11)", "about": "Part of a network of reactions for the thermal atomic layer deposition of MoSi2 on itself. The slab was cut from the crystal at rev-vdW-DF2's lattice (a = 4.612, c = 6.600 Å), and is 6.8 Å thick, with its lowest 45% of atoms held and Si outermost. In rev-vdW-DF2 it had the lowest surface energy, by only 0.7%, of 24 endings of 6 low-index faces that aren't polar, each in its smallest cell, at chemical potentials midway between those of the film's equilibria with its two neighbouring solids. In rev-vdW-DF2's tests of this slab with Cl, CO and an adatom, a finer k-mesh than the energies' moved an energy of adsorption by up to 0.02 eV (1.5%), a wider cell (where the site was the same) by 0.02 eV (1.3%), and more held layers by 0.03 eV (2.0%), where the percentages are of those energies' mean size. The solid MoSi2 of a cycle's reactions is the usual form, against which this one's static energy is +0.028 eV an atom in rev-vdW-DF2. The film is taken to be this form of the crystal, though it may grow in another, or be amorphous.", "method": "Plane-wave PAW DFT in our DFT code. rev-vdW-DF2 made the structures and vibrations, from starts that learned potentials proposed, and r²SCAN+rVV10, optB88-vdW and RPBE are single points on those structures. optB88-vdW is close kin to rev-vdW-DF2, so their agreement shows little, and RPBE has no dispersion, so it binds large fragments too weakly. A star marks what is adsorbed. Each fragment is alone in its cell on a clean face, where a film that grows is crowded and rough. Energies are electronic, with no zero-point energy unless they say so. The slab is Mo18Si42, with its lowest 27 atoms held, in a cell of 1.07 nm² by 22.5 Å, with a dipole correction. Its k-mesh is 2×2 shifted for structures and 3×3 for energies, which are extrapolated from a Gaussian smearing of 0.2 eV. Each energy had a search for lower electronic states. rev-vdW-DF2's also tested for a magnet, and the other methods have spin only where it found one. Wavenumbers are with the slab held still, so by the reduced mass the stretch of a bond to one of its atoms is too low, by up to about half where that atom is much the lighter. Reactants and products are each at their lowest found, and apart, from runs that aren't among those timed here. Atoms count as bonded within 1.22 times the sum of their covalent radii plus 0.1 Å, and hollows of different stacking aren't told apart.", "search": "The learned potential PET-MAD began 18 scans and 40 guesses with the bonds half made, and refined the lowest, which it also tried at 24 other places. Another learned potential climbed from 32 copies of the lowest tops. DFT tried 4 of the lowest paths, and a lower one may exist. Moves between sites and conformers are taken to be faster than the step. One calculator jumped between all these structures, which is the likely cause of any warning on its trajectory's energy.", "known_errors": ["Against 15 barriers of small molecules on Ru, Rh, Ir and NiAl, derived from measurements (three are those of functionals that match molecular beams, one of them RPBE), the mean absolute error was 0.41 eV (46% of the mean size) in rev-vdW-DF2, 0.50 (55%) in r²SCAN+rVV10, 0.35 (39%) in optB88-vdW and 0.16 (18%) in RPBE. On average rev-vdW-DF2 put the 7 from the gas 0.56 eV (77%) too low, the 5 splittings on the surface 0.29 eV (31%) too low and the 3 recombinations 0.28 eV (22%) too high. In rev-vdW-DF2, 29 differences between them of over 0.2 eV (0.87 on average) were 58% off, and 86% had the right sign. So rev-vdW-DF2 missed our pass mark (0.2 eV and 25%, with differences under 50% off and 85% right in sign). RPBE met it. Trends between faces are barely tested. No measured case had a halogen, a precursor or a large ligand, or was on Mo or a silicide.", "In all 26 whole reactions that were checked against tabulated enthalpies (of metal halides, carbonyls and RuO₄), all four methods put the way from the gaseous precursor to the film too far uphill, by a mean 1.6 to 1.9 eV a molecule (47% to 57% of the mean size). Their spread doesn't show this error, and how it's shared among the steps is unknown.", "A random 162 steps were searched again on PET-MAD alone, about three times as hard and from another seed. In rev-vdW-DF2 its top was over 0.1 eV lower (about 14% of a typical barrier) in 24, and that much higher in 11. Only 10 of the lower ones were converged saddles that lead to the products, and those were at most 0.5 eV lower.", "As a test of the program alone, VASP made r²SCAN+rVV10 single points on the same structures for 1099 steps of smaller fragments without spin. Its barriers differed from our DFT code's by a mean 0.004 eV (0.6% of their mean size), and by at most 0.03."], "outcome": "The top is a saddle that was converged on DFT's forces, with a negative curvature along its mode. DFT relaxations from its two sides gave the structures before and after it. Those could stop at 0.05 eV/Å, so either may be a shelf and no true minimum.", "top_above_the_reactants_eV": {"rev-vdW-DF2": 0.32, "r²SCAN+rVV10": 0.53, "optB88-vdW": 0.29, "RPBE": 0.29, "range": "0.24 eV, 67% of their mean size (0.24 eV without RPBE)"}, "reaction_energy_eV": {"rev-vdW-DF2": -0.91, "r²SCAN+rVV10": -0.88, "optB88-vdW": -0.91, "RPBE": -0.83, "range": "0.08 eV, 9% of their mean size (0.03 eV without RPBE)", "signs": "agree"}, "rates": {"about": "By transition-state theory, at kT/h over the highest in free energy of the top and the two sides, with no tunnelling, diffusion or count of equivalent paths. Where two fragments meet, a constant is per site, and is to be multiplied by both coverages. The adsorbate's atoms vibrate harmonically on a rigid slab, with imaginary modes and those under 50 cm⁻¹ raised to that, which understates the entropy of what is loosely bound.", "°C": [200, 300, 400], "forward": {"rev-vdW-DF2_zero_point_change_to_the_top_eV": -0.02, "rev-vdW-DF2_prefactor_over_the_top_at_300_°C_per_s": "4.8e+12", "log10_rate_constant_per_s": {"rev-vdW-DF2": [9.5, 10.1, 10.5], "r²SCAN+rVV10": [7.2, 8.2, 8.9], "optB88-vdW": [9.8, 10.3, 10.7], "RPBE": [9.7, 10.3, 10.7], "range": [2.6, 2.1, 1.8], "range_without_RPBE": [2.6, 2.1, 1.8]}}, "backward": {"rev-vdW-DF2_zero_point_change_to_the_top_eV": -0.03, "rev-vdW-DF2_prefactor_over_the_top_at_300_°C_per_s": "7.1e+12", "log10_rate_constant_per_s": {"rev-vdW-DF2": [0.1, 2.3, 3.9], "r²SCAN+rVV10": [-1.9, 0.7, 2.5], "optB88-vdW": [0.4, 2.6, 4.1], "RPBE": [1.2, 3.2, 4.7], "range": [3.1, 2.5, 2.2], "range_without_RPBE": [2.3, 1.9, 1.6]}}}, "in_rev-vdW-DF2": {"apart": {"MoO(OH)Br2*": "Mo to 2 Mo and 2 Si; Br to 1 Si; O to 1 Si; O to 1 Mo and 1 Si", "MoOBr2*": "Mo to 2 Mo and 3 Si; Br to 1 Si; O to 1 Mo and 1 Si", "OH*": "O to 1 Mo and 1 Si"}, "along_the_path": {"before": {"eV_against_the_top_on_the_structures_mesh": -0.32, "parting_Mo1–O4_Å": 2.21, "bonded": "Mo to 2 Mo and 2 Si; Br to 1 Si; O to 1 Si; O to 1 Mo and 1 Si"}, "top": {"eV_against_the_top_on_the_structures_mesh": 0.0, "parting_Mo1–O4_Å": 2.95, "bonded": "Mo to 2 Mo and 2 Si; O to 1 Si; O to 1 Mo and 1 Si"}, "after": {"eV_against_the_top_on_the_structures_mesh": -0.16, "parting_Mo1–O4_Å": 3.47, "bonded": "Mo to 2 Mo and 2 Si; Br to 1 Si; O to 1 Si; O to 1 Mo and 1 Si"}}, "at_the_top": {"bonds_to_the_slab_Å": {"Mo1–Si(s)": [2.38, 2.84], "Mo1–Mo(s)": [2.66, 2.89], "O4–Si(s)": [1.68], "O6–Si(s)": [1.73], "O6–Mo(s)": [2.18]}, "own_bonds_Å": {"Mo1–Br2": 2.56, "Mo1–Br3": 2.61, "O4–H5": 0.98, "Mo1–O6": 2.0}, "bader_charge_e": -2.09, "bader_charges_e": {"Mo1": 0.98, "Br2": -0.46, "Br3": -0.44, "O4": -1.41, "H5": 0.57, "O6": -1.33}, "work_function_eV": {"clean": 5.07, "with_it": 5.56}, "d_band_centre_of_the_bonded_atoms_when_clean_eV": -0.19, "largest_move_of_a_slab_atom_Å": 0.4, "wavenumbers_cm-1": "42i 25 40 76 95 116 119 167 191 204 219 333 364 498 587 620 840 3427", "structure_Å": "Mo1 0.00 0.00 0.82; Br2 0.71 -1.48 2.79; Br3 0.65 1.98 2.39; O4 -1.97 -2.14 1.33; H5 -1.19 -2.40 1.88; O6 -1.85 0.70 0.53; Mo(s) 0.32 -1.07 -1.59; Mo(s) -1.05 1.81 -1.17; Si(s) 1.45 1.34 -0.50; Si(s) 2.42 -1.29 0.10; Si(s) -1.90 -2.34 -0.34; Si(s) -3.47 0.27 0.09"}}, "run_times": ["a search for a fragment's poses with the learned potential PET-MAD (66 atoms): 742 s on 16 vCPUs (AMD EPYC).", "a search for a step's saddles with the learned potential PET-MAD (66 atoms): 1,423 s on 16 vCPUs (Intel Xeon).", "rev-vdW-DF2 search for a saddle and its ends in our DFT code, with the learned potential PET-MAD choosing the steps, 2 runs (66 atoms): 327 to 1,352 s each on 16 vCPUs (AMD EPYC).", "rev-vdW-DF2 relaxation of a slab in our DFT code (60 atoms): 35 s on 16 vCPUs (Intel Xeon).", "rev-vdW-DF2 single point on a slab in our DFT code, with a search for lower electronic states, 3 runs (60 to 66 atoms): 17 to 261 s each on 16 vCPUs (AMD EPYC, Intel Xeon).", "r²SCAN+rVV10 single point on a slab in our DFT code, with a search for lower electronic states, 2 runs (60 to 66 atoms): 61 to 264 s each on 16 vCPUs (AMD EPYC, Intel Xeon).", "optB88-vdW single point on a slab in our DFT code, with a search for lower electronic states, 2 runs (60 to 66 atoms): 63 to 101 s each on 16 vCPUs (Intel Xeon).", "RPBE single point on a slab in our DFT code, with a search for lower electronic states, 2 runs (60 to 66 atoms): 34 to 73 s each on 16 vCPUs (Intel Xeon).", "searches for saddles and their ends with a learned potential, and not DFT (66 atoms): 39 s on one shared H100.", "rev-vdW-DF2 force constants of an adsorbate by finite differences in our DFT code (66 atoms): 384 s on 16 vCPUs (AMD EPYC)."]}